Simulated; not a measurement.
{"formula": "Cs2In2Cl5", "space_group": "Imma", "property": "plasma frequency and Fermi velocity", "method": {"name": "r²SCAN+rVV10", "program": "The DFT code and BoltzTraP2 26.3.1", "known_error": "In our tests on 28 metals, its plasma frequencies missed the measured ones by 13% in the median and were mostly too high, most of all in the magnets Fe and FeSn, at 1.7 and 2.6 times the measured."}, "notes": ["BoltzTraP2 interpolated the bands from 1129 irreducible k-points. The sums over the Fermi surface are at 300 K, without spin–orbit coupling. The plasma frequency is Drude's, unscreened. All electrons are taken to have one mean free path λ, which isn't calculated. Correlations that make electrons heavier are left out."], "structure": {"cell": {"a": 7.479, "b": 22.562, "c": 7.338}, "sites": [["Cs", "8h", 0, 0.1193, 0.4831], ["In", "4a", 0, 0, 0], ["In", "4e", 0, 0.25, 0.966], ["Cl", "4c", 0.25, 0.25, 0.25], ["Cl", "8g", 0.25, 0.0004, 0.25], ["Cl", "8h", 0, 0.1215, 0.9946]], "relaxed_in": "r²SCAN+rVV10", "starting_structure": "a calculated one from the Alexandria database"}, "values": {"plasma_frequency_eV": 2.07, "rms_fermi_velocity_1e5_m_per_s": 7.97, "resistivity_times_mean_free_path_1e-16_ohm_m2": 92.5, "lowest_plasma_frequency_eV": 0.94, "highest_plasma_frequency_eV": 2.48, "resistivity_times_mean_free_path_along_best_axis_1e-16_ohm_m2": 64.8, "resistivity_times_mean_free_path_along_worst_axis_1e-16_ohm_m2": 460}, "ground_state": {"method": "r²SCAN+rVV10", "program": "dft", "energy_above_hull_meV_per_atom": 90, "magnetic_order": "none"}, "notes_on_the_results": {"notes": ["The plasma frequency is 2.48 eV along a, 2.42 along c and 0.94 along b, with a root mean square of 2.07. On their own k-mesh, these sums have 0.089 states per eV and atom at the Fermi level.", "The resistivity times λ is 64.8 × 10⁻¹⁶ Ω m² along a, 67.5 along c and 460 along b, with a harmonic mean of 92.5.", "The remaining notes are on the crystal's structure and ground state.", "The crystal's relaxation began in space group Ima2 with 18 atoms in the primitive cell, and ended within 0.03 Å of the higher symmetry of space group Imma."]}, "run_times": {"this_property": ["r²SCAN+rVV10 single point with band energies, 9 runs (18 atoms, 72 k-points): from 31 s (bands at 32 k-points) to 4.6 min (bands at 1,129 k-points) on 16 vCPUs, summing to 15 min.", "BoltzTraP2, band interpolation and Boltzmann transport, 5 runs (18 atoms, 2 bands): from 2 s (32 irreducible k-points) to 6 s (1,129 irreducible k-points) on 4 vCPUs (AMD EPYC), summing to 18 s.", "Together these used 4.1 vCPU-hours."]}}